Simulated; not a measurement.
{"formula": "CuInTiTe3", "space_group": "P2_1/m", "property": "plasma frequency and Fermi velocity", "method": {"name": "r²SCAN+rVV10", "program": "The DFT code and BoltzTraP2 26.3.1", "known_error": "In our tests on 28 metals, its plasma frequencies missed the measured ones by 13% in the median and were mostly too high, most of all in the magnets Fe and FeSn, at 1.7 and 2.6 times the measured."}, "notes": ["BoltzTraP2 interpolated the bands from 3770 irreducible k-points. The sums over the Fermi surface are at 300 K, without spin–orbit coupling. The plasma frequency is Drude's, unscreened. All electrons are taken to have one mean free path λ, which isn't calculated. Correlations that make electrons heavier are left out.", "The remaining notes are on the crystal's structure and ground state.", "r²SCAN+rVV10 puts Cu's and Ag's filled d levels too high, so such a compound's gap is typically 0.6 to 1.1 eV too narrow, and can close."], "caution": "Some of these results are doubtful; see the notes after them.", "structure": {"cell": {"a": 8.587, "b": 3.961, "c": 9.825, "beta": 110.27}, "sites": [["Cu", "2e", 0.0784, 0.25, 0.0951], ["In", "2e", 0.2475, 0.25, 0.7603], ["Ti", "2e", 0.7061, 0.25, 0.6751], ["Te", "2e", 0.0842, 0.25, 0.3597], ["Te", "2e", 0.5433, 0.25, 0.3675], ["Te", "2e", 0.7521, 0.25, 0.9599]], "relaxed_in": "r²SCAN+rVV10", "starting_structure": "a calculated one from the Open Quantum Materials Database"}, "values": {"plasma_frequency_eV": 0.67, "rms_fermi_velocity_1e5_m_per_s": 2.04, "resistivity_times_mean_free_path_1e-16_ohm_m2": 258, "lowest_plasma_frequency_eV": 0.36, "highest_plasma_frequency_eV": 0.92, "resistivity_times_mean_free_path_along_best_axis_1e-16_ohm_m2": 146, "resistivity_times_mean_free_path_along_worst_axis_1e-16_ohm_m2": 776}, "ground_state": {"method": "r²SCAN+rVV10", "program": "dft", "energy_above_hull_meV_per_atom": 67, "magnetic_order": "none"}, "notes_on_the_results": {"notes": ["The plasma frequency is 0.92 eV along b, 0.60 at 6° from a and 0.36 at 6° from the normal to the ab plane, with a root mean square of 0.67. On their own k-mesh, these sums have 0.11 states per eV and atom at the Fermi level.", "The resistivity times λ is 146 × 10⁻¹⁶ Ω m² along b, 287 at 8° from a and 776 at 8° from the normal to the ab plane, with a harmonic mean of 258.", "In this method it has few carriers, whose number rests on a slight overlap of the bands, so these figures are only rough."]}, "run_times": {"this_property": ["r²SCAN+rVV10 single point with band energies, 13 runs (12 atoms, 144 k-points): from 13 s (bands at 72 k-points) to 2.0 min (bands at 942 k-points) on 16 vCPUs, summing to 12 min.", "BoltzTraP2, band interpolation and Boltzmann transport, 4 runs (12 atoms): from 3 s (7 bands, 72 irreducible k-points) to 9 s (8 bands, 1,368 irreducible k-points) on 4 vCPUs (AMD EPYC), summing to 18 s.", "BoltzTraP2, band interpolation and Boltzmann transport (12 atoms, 8 bands, 3,770 irreducible k-points): 74 s on 32 vCPUs (AMD EPYC).", "Together these used 3.9 vCPU-hours."]}}